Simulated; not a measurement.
{"formula": "La2MnScSe6", "space_group": "P2_1/c", "property": "Bader charges", "method": {"name": "r²SCAN+rVV10, with Bader's analysis of the density", "program": "our DFT code", "known_error": "In our tests on over 100 crystals, our DFT code's and VASP's mean charges of an element differed by 0.01 e in the median, and by about 0.3 e at most, in perchlorates, where our DFT code's match a calculation with all the electrons."}, "notes": ["Sites are numbered by element in the order of the structure's list, and are given only where an element's atoms differ by 0.05 e or more.", "A Bader charge is not an oxidation state: in a salt it's usually smaller, and in an alloy it also counts how the atoms share the space.", "Our own script averages the atoms' charges, and gives any maximum of the density on a bond between two like atoms of a non-metal or metalloid to those atoms.", "Electrons between the atoms, as in an electride, count as an atom's unless the density has a maximum there.", "The remaining notes are on the crystal's structure and ground state.", "r²SCAN+rVV10 can give a metal moments that are too large, or that the real one lacks, and can choose the wrong order."], "caution": "The crystal's structure or ground state is in some doubt; see the notes after the results.", "values": {"mean_charges_e": {"La": 1.86, "Mn": 1.21, "Sc": 1.77, "Se": -1.12}, "charges_of_unlike_sites_e": {"Se1": -1.18, "Se2": -1.09, "Se3": -1.08}, "mean_basin_volumes_Å3": {"La": 21.3, "Mn": 11.3, "Sc": 10.6, "Se": 30.4}}, "structure": {"cell": {"a": 6.68, "b": 7.591, "c": 11.767, "beta": 124.15}, "sites": [["La", "4e", 0.2037, 0.109, 0.7477], ["Mn", "2a", 0, 0, 0], ["Sc", "2d", 0.5, 0, 0.5], ["Se", "4e", 0.1185, 0.181, 0.4444], ["Se", "4e", 0.2688, 0.6777, 0.4481], ["Se", "4e", 0.3602, 0.0228, 0.2408]], "relaxed_in": "r²SCAN+rVV10", "starting_structure": "a calculated one from the Alexandria database"}, "ground_state": {"method": "r²SCAN+rVV10", "program": "our DFT code", "energy_above_hull_meV_per_atom": 38, "magnetic_order": "antiferromagnetic", "kind_of_order_is_decided_in_this_method": false}, "notes_on_the_results": {"notes": ["The remaining notes are on the crystal's structure and ground state.", "The magnetic order is undecided, since the lowest states are too close to rank with confidence.", "The ground state's bands, in r²SCAN+rVV10, touch or overlap only slightly, and that functional can close a real gap."]}, "run_times": {"this_property": ["Our DFT code, r²SCAN+rVV10 single point with Bader charges (40 atoms, 96 k-points, spin-polarised): 11 min on 16 vCPUs (AMD EPYC)."]}}